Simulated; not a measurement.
{"formula": "ZnScGaO4", "space_group": "Imma", "property": "orbital make-up of the electronic states", "method": {"name": "r²SCAN, with Löwdin's projections of the states", "program": "our DFT code", "known_error": "In our tests on 61 crystals, our DFT code and VASP agreed within 0.05 eV on a centre and 1 point on a share nine times in ten, but another choice of orbitals often changes a share by 10 to 60% of itself, and typically moves a centre by 0.1 eV, or by 0.3 for an early metal's d and 0.7 for a metal's p."}, "notes": ["Our DFT code projects the states on free atoms' orbitals, made orthogonal by Löwdin's method, and our own script averages over energy, so counts and shares are approximate.", "A shell's centre is the mean energy of the middle 80% of its filled states, over all its element's atoms, and its marks are the means around their 10% and 90% points. Its count includes its share of the bonds, so a formally empty shell has one too.", "What a shell has below the lowest energy that is counted, as in the 2s bands of N, O and F, is left out, so its count can be short.", "In our tests against measurement (in arXiv:1505.05245 and arXiv:2007.11150), r²SCAN put the d states of Zn and Cd 1.6 to 3.2 eV too high.", "Energies are from the valence-band top, and states are counted down to −12 eV, or −17 for Zn 3d and Ga 4s. A shell may have gaps between its marks, so its centre is a mean and needn't be a level. Weight in a distant band can pull a mark far out, and the centre too.", "The shares of the highest filled and the lowest empty state are means over any states that are degenerate with them. Those within 0.3 eV can differ, since a flatter band nearby can outweigh that state.", "The d shell of Sc is wide enough to take in part of the neighbours' states, so its weight in the filled states can be too high.", "The remaining notes are on the crystal's structure and ground state.", "The gap in r²SCAN is typically 20 to 30% too narrow, by our tests."], "caution": "Some of these results are doubtful; see the notes after them.", "structure": {"cell": {"a": 5.967, "b": 6.118, "c": 8.51}, "sites": [["Zn", "4e", 0, 0.25, 0.6225], ["Sc", "4a", 0, 0, 0], ["Ga", "4c", 0.25, 0.25, 0.25], ["O", "8h", 0, 0.0276, 0.2472], ["O", "8i", 0.2352, 0.25, 0.0148]], "relaxed_in": "r²SCAN", "starting_structure": "a calculated one from the Alexandria database"}, "values": {"filled_shells": {"Zn 3d": {"electrons_per_atom": 9.9, "centre_eV": -4.01, "lower_mark_eV": -4.8, "upper_mark_eV": -1.7}, "Sc 3d": {"electrons_per_atom": 1.2, "centre_eV": -2.59, "lower_mark_eV": -5.1, "upper_mark_eV": -1.0}, "Ga 4s": {"electrons_per_atom": 0.5, "centre_eV": -5.37, "lower_mark_eV": -6.1, "upper_mark_eV": -3.2}, "Ga 4p": {"electrons_per_atom": 0.7, "centre_eV": -3.35, "lower_mark_eV": -4.9, "upper_mark_eV": -1.7}, "O 2p": {"electrons_per_atom": 5.1, "centre_eV": -2.09, "lower_mark_eV": -4.9, "upper_mark_eV": -0.5}}, "shares_within_0.3_eV_of_the_valence_band_top_percent": {"O 2p": 88, "Zn 3d": 9, "Sc 3d": 1, "the rest": 2}, "shares_within_0.3_eV_of_the_conduction_band_bottom_percent": {"Ga 4s": 21, "Sc 3d": 7, "O 2p": 5, "Ga 4p": 1, "the rest": 67}, "shares_of_the_highest_filled_state_percent": {"O 2p": 88, "Zn 3d": 10, "the rest": 2}, "shares_of_the_lowest_empty_state_percent": {"Ga 4s": 21, "Sc 3d": 6, "O 2p": 2, "the rest": 71}}, "ground_state": {"method": "r²SCAN", "program": "our DFT code", "energy_above_hull_meV_per_atom": 54, "magnetic_order": "none"}, "notes_on_the_results": {"notes": ["The rest of the states lies in shells that aren't named, such as most elements' outer s, or in no orbital, as between the atoms. At the conduction-band bottom it is so large that the named shells are a poor description. Most metals' empty p shells aren't projected on, so their neighbours' counts and shares take in part of that weight."]}, "run_times": {"this_property": ["Our DFT code, r²SCAN single point with density of states (14 atoms, 5×5×5 k-mesh, 12×12×12 k-mesh for the density of states): 18 s on 16 vCPUs (AMD EPYC)."]}}